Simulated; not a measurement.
{"formula": "NbPd5Al", "space_group": "P4/mmm", "property": "orbital make-up of the electronic states", "method": {"name": "r²SCAN, with Löwdin's projections of the states", "program": "our DFT code", "known_error": "In our tests on 61 crystals, our DFT code and VASP agreed within 0.05 eV on a centre and 1 point on a share nine times in ten, but another choice of orbitals often changes a share by 10 to 60% of itself, and typically moves a centre by 0.1 eV, or by 0.3 for an early metal's d and 0.7 for a metal's p."}, "notes": ["Our DFT code projects the states on free atoms' orbitals, made orthogonal by Löwdin's method, and our own script averages over energy, so counts and shares are approximate.", "A shell's centre is the mean energy of the middle 80% of its filled states, over all its element's atoms, and its marks are the means around their 10% and 90% points. Its count includes its share of the bonds, so a formally empty shell has one too.", "Energies are from the Fermi level, and states are counted down to −12 eV, or −17 for Nb 4d and Al 3p. A shell may have gaps between its marks, so its centre is a mean and needn't be a level. Weight in a distant band can pull a mark far out, and the centre too.", "Densities of states are of both spins, and are converged to about 5%, except beside narrow peaks and in dips. Those at the Fermi level are averaged over about 0.1 eV, so beside a steep edge they take in its tail.", "The rest of the states lies in shells that aren't named, such as most elements' outer s, or in no orbital, as between the atoms. Most metals' empty p shells aren't projected on, so their neighbours' counts and shares take in part of that weight."], "caution": "The crystal's structure or ground state is in some doubt; see the notes after the results.", "structure": {"cell": {"a": 3.981, "c": 6.878}, "sites": [["Nb", "1a", 0, 0, 0], ["Pd", "1c", 0.5, 0.5, 0], ["Pd", "4i", 0, 0.5, 0.2801], ["Al", "1d", 0.5, 0.5, 0.5]], "relaxed_in": "r²SCAN", "starting_structure": "a calculated one from the Alexandria database"}, "values": {"filled_shells": {"Nb 4d": {"electrons_per_atom": 3.9, "centre_eV": -3.53, "lower_mark_eV": -5.8, "upper_mark_eV": -0.8}, "Pd 4d": {"electrons_per_atom": 9.3, "centre_eV": -3.91, "lower_mark_eV": -5.7, "upper_mark_eV": -2.1}, "Al 3p": {"electrons_per_atom": 2.1, "centre_eV": -3.82, "lower_mark_eV": -6.3, "upper_mark_eV": -1.4}}, "states_at_the_fermi_level_per_eV_per_atom": 0.25, "mean_states_per_eV_per_atom_in_ranges_from_the_fermi_level": {"−1.5 to 0 eV": 0.23, "−0.3 to 0 eV": 0.17, "0 to 0.3 eV": 0.49, "0 to 1.5 eV": 0.84}, "shares_at_the_fermi_level_percent": {"Nb 4d": 56, "Pd 4d": 23, "Al 3p": 6, "the rest": 14}, "states_at_the_fermi_level_per_eV_per_atom_of_its_element": {"Nb 4d": 1.0, "Pd 4d": 0.081, "Al 3p": 0.11}}, "ground_state": {"method": "r²SCAN", "program": "our DFT code", "energy_above_hull_meV_per_atom": 57, "magnetic_order": "ferromagnetic", "kind_of_order_is_decided_in_this_method": false}, "notes_on_the_results": {"notes": ["Within 1.5 eV of the Fermi level the density of states, per eV and atom and averaged over about 0.1 eV, is highest (1.68) at +0.55 eV. It stays above half of that from +0.33 to +0.83 eV. Within 1.5 eV of the Fermi level it is lowest (0.13) at −0.55 eV.", "The remaining notes are on the crystal's structure and ground state.", "The magnetic order is undecided, since the lowest states are too close to rank with confidence. DFT often gives a metal weak moments that the real one lacks, so this one's may not be real."]}, "run_times": {"this_property": ["Our DFT code, r²SCAN single point with density of states (7 atoms, 405 k-points, 2,890-point k-mesh for the density of states, spin-polarised): 25 s on 16 vCPUs (AMD EPYC)."]}}